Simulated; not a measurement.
{"formula": "Nb4AuC2", "space_group": "Cmcm", "property": "optical response and colour of a metal", "method": {"name": "r²SCAN", "program": "dft", "known_error": "In our tests on 21 metals, its reflectance near 633 nm missed the measured one by 4 percentage points in the median, but by 19 to 28 in copper, TiN and AuAl₂, and in an earlier test by 38 in VN."}, "notes": ["The spectrum is that of independent particles, without local fields or spin–orbit coupling. The free electrons' damping isn't calculated, but taken as 0.1 eV. The transitions between bands are smeared by 0.1 eV, and their lifetimes, which would smooth peaks and dips, are left out.", "A reflectance is a flat surface's at normal incidence, and the colour is that of its mirror reflection in daylight. They and ε are means over polarisations. The film is free-standing and has that mean ε, and the sunlight is AM1.5G. The sphere is far smaller than the wavelength, and a value for a range is a mean over photon energy.", "The lowest plasmon is taken as the first energy at which ε₁ rises through zero with an ε₂ under 2, or under 5 if that zero is sharp. The strongest peak of energy loss can lie far higher. Over 8 eV ε₁ often grazes zero, so the plasmon can be many eV wide, and another zero could have counted. Its energy hasn't been tested against measurement."], "values": {"unscreened_plasma_energy_of_free_electrons_eV": 2.78, "least_unscreened_plasma_energy_over_polarisations_eV": 1.9, "polarisation_of_plasmon_and_onset": "along c", "lowest_plasmon_eV": 17.88, "interband_onset_eV": null, "reflectance_percent": {"450 nm": 48, "550 nm": 51, "633 nm": 56, "650 nm": 56}, "permittivity_at_633_nm": {"ε1": 0.97, "ε2": 24}, "interband_ε2": {"0.5 eV": 57, "0.75 eV": 53, "1 eV": 47, "1.25 eV": 39, "1.5 eV": 31, "2 eV": 23, "3 eV": 16, "5 eV": 12}, "colour_CIELAB": {"L*": 77, "a*": 2, "b*": 4, "C*": 4}, "sunlight_absorbed_by_an_opaque_piece_percent": 43, "daylight_through_a_10_nm_film_percent": 23, "width_of_hyperbolic_range_eV": 0.0, "absorption_of_a_small_sphere_in_water_um2_per_um3": {"400 to 700 nm": 13, "700 to 1350 nm": 4.2}, "mean_interband_ε2_from_800_to_2500_nm": 45}, "structure": {"cell": {"a": 3.29, "b": 10.858, "c": 11.361}, "sites": [["Nb", "4a", 0, 0, 0], ["Nb", "4c", 0, 0.4118, 0.25], ["Nb", "8f", 0, 0.2544, 0.6018], ["Au", "4c", 0, 0.1103, 0.25], ["C", "8f", 0, 0.3681, 0.0601]], "relaxed_in": "r²SCAN", "starting_structure": "a calculated one from the Alexandria database"}, "ground_state": {"method": "r²SCAN", "program": "dft", "energy_above_hull_meV_per_atom": 31, "magnetic_order": "none"}, "notes_on_the_results": {"notes": ["The free electrons' plasma energy is 2.78 eV (3.1 along a, 1.9 along b and 3.2 along c). The plasmon is given for light polarised along c, where the crystal conducts best. That polarisation's ε₁ first rises through zero at 0.45 eV, but with an ε₂ of 63 that is too damped to count as a plasmon. The lowest zero that is sharp, or has little loss, is the plasmon at 17.88 eV.", "For light polarised along c, the ε₂ of the transitions between bands is already over 1 at 0.3 eV, the lowest energy that is looked at, so no onset is given. A clear window, in which it stays under 1 just above the plasmon, is looked for only where the plasmon lies under 5 eV.", "At 633 nm, by axis, ε is 2.9 + 22i along a, 0.83 + 24i along b and −0.84 + 25i along c. Depending on the polarisation, it reflects 53% along a, 56% along b and 58% along c, a contrast of 4 points by the unrounded values.", "The absorption of a small sphere of it in water has no strong, clear peak between 0.5 and 5 eV, but rises to 42 μm² per μm³ by 5 eV. The sphere's plasmon needs ε₁ near −3.5 and a small ε₂.", "From 6.15 eV to 6.77 eV, ε₁ is negative for one polarisation and positive for another, and that is the widest of several such stretches. But to count as hyperbolic it has to be larger in size than ε₂ in both, and no such range is 0.05 eV wide. Within that stretch it comes nearest at 6.57 eV, where ε is 1.0 + 10i along a, −0.15 + 10i along b and −0.98 + 9.6i along c."]}, "run_times": {"this_property": ["r²SCAN single point with independent-particle optics (14 atoms, 324 k-points, 183 bands, k·p interpolation between the k-points): 3.4 min on 4 vCPUs (Intel Xeon)."]}}